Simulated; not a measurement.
{"formula": "Sc4Zr2Ga3N3", "space_group": "C2/c", "property": "plasma frequency and Fermi velocity", "method": {"name": "r²SCAN", "program": "The DFT code and BoltzTraP2 26.3.1", "known_error": "In our tests on 28 metals, its plasma frequencies missed the measured ones by 13% in the median and were mostly too high, most of all in the magnets Fe and FeSn, at 1.7 and 2.6 times the measured."}, "notes": ["BoltzTraP2 interpolated the bands from 1116 irreducible k-points. The sums over the Fermi surface are at 300 K, without spin–orbit coupling. The plasma frequency is Drude's, unscreened. All electrons are taken to have one mean free path λ, which isn't calculated. Correlations that make electrons heavier are left out."], "values": {"plasma_frequency_eV": 3.35, "rms_fermi_velocity_1e5_m_per_s": 4.21, "resistivity_times_mean_free_path_1e-16_ohm_m2": 19.7, "lowest_plasma_frequency_eV": 1.84, "highest_plasma_frequency_eV": 3.91, "resistivity_times_mean_free_path_along_best_axis_1e-16_ohm_m2": 14.9, "resistivity_times_mean_free_path_along_worst_axis_1e-16_ohm_m2": 51.3}, "structure": {"cell": {"a": 9.716, "b": 5.612, "c": 14.345, "beta": 103.07}, "sites": [["Sc", "8f", 0.1124, 0.0817, 0.0875], ["Sc", "8f", 0.2201, 0.0844, 0.4125], ["Zr", "8f", 0.0544, 0.4161, 0.9114], ["Ga", "4e", 0, 0.9145, 0.25], ["Ga", "8f", 0.1656, 0.4173, 0.2495], ["N", "4c", 0.25, 0.25, 0], ["N", "8f", 0.0832, 0.2504, 0.5]], "relaxed_in": "r²SCAN", "starting_structure": "a calculated one from the Open Quantum Materials Database"}, "ground_state": {"method": "r²SCAN", "program": "dft", "energy_above_hull_meV_per_atom": 120, "magnetic_order": "none"}, "notes_on_the_results": {"notes": ["The plasma frequency is 3.91 eV along b, 3.86 along a and 1.84 normal to the ab plane, with a root mean square of 3.35. On their own k-mesh, these sums have 0.38 states per eV and atom at the Fermi level.", "The resistivity times λ is 14.9 × 10⁻¹⁶ Ω m² along b, 15.2 at 2° from a and 51.3 at 2° from the normal to the ab plane, with a harmonic mean of 19.7."]}, "run_times": {"this_property": ["r²SCAN single point with band energies, 7 runs (24 atoms, 120 k-points): from 31 s (bands at 61 k-points) to 3.3 min (bands at 1,116 k-points) on 16 vCPUs (Intel Xeon), summing to 13 min.", "BoltzTraP2, band interpolation and Boltzmann transport, 4 runs (24 atoms, 8 bands): from 3 s (61 irreducible k-points) to 7 s (1,116 irreducible k-points) on 4 vCPUs (Intel Xeon), summing to 17 s.", "Together these used 3.6 vCPU-hours."]}}